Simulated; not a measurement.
{"formula": "SrBeI4", "space_group": "P2_1/m", "property": "relaxed structure and formation energy", "method": {"name": "r²SCAN+rVV10", "program": "our DFT code", "known_error": "On layered crystals in our tests, it missed measured formation enthalpies by 0.08 eV per atom and volumes by 1.9% on average. Its competing phases and elements may have used any of our builds. Put on one zero, their energies agreed within 0.13 meV per atom in nine of ten, but about one magnetic run in fifty ended in another state."}, "notes": ["The values with spin–orbit coupling rest on a further run, with no atom moved. All the others leave it out. In our tests on six compounds, our DFT code and VASP differed by 0.01 eV per atom on average in the coupling's effect on the formation energy.", "The hull is built from a list of measured and predicted phases of these elements, in the same method. Most of those were relaxed by a learned potential and then loosely by DFT, which in a few left the potential's cell as it was.", "A label such as I1 counts that element's sites, in the structure's order.", "The formation energy is relative to fcc Sr (ferromagnetic in r²SCAN+rVV10, unlike the real metal; the moments lower that metal by about 8 meV per Sr atom), hcp Be and solid I₂.", "Our list of phases has no other structure of this formula, so none was compared.", "The gap of a halide in r²SCAN+rVV10 is typically 25 to 35% too narrow, by our tests.", "With spin–orbit coupling a gap in r²SCAN+rVV10 is usually too narrow, so it needn't be nearer the real one than the gap without."], "structure": {"cell": {"a": 7.394, "b": 7.801, "c": 8.002, "beta": 91.34}, "sites": [["Sr", "2e", 0.2059, 0.25, 0.4384], ["Be", "2e", 0.7024, 0.25, 0.2947], ["I", "2e", 0.4474, 0.25, 0.1096], ["I", "2e", 0.6242, 0.25, 0.5903], ["I", "4f", 0.1023, 0.5038, 0.7581]], "relaxed_in": "r²SCAN+rVV10", "before_relaxation": {"source": "a calculated one from the Alexandria database", "space_group": "P2_1/m", "cell": {"a": 7.515, "b": 7.988, "c": 8.79, "beta": 91.33}, "sites": [["Sr", "2e", 0.2035, 0.25, 0.4427], ["Be", "2e", 0.7003, 0.25, 0.3112], ["I", "2e", 0.4478, 0.25, 0.1427], ["I", "2e", 0.6203, 0.25, 0.5787], ["I", "4f", 0.1061, 0.5077, 0.7358]]}}, "values": {"formation_energy_eV_per_atom": -1.288, "energy_above_hull_meV_per_atom": 9, "cohesive_energy_eV_per_atom": 3.23, "band_gap_eV": 4.04, "gap_is_direct": false, "least_direct_gap_eV": 4.12, "density_g_per_cm3": 4.35, "volume_Å3_per_atom": 38.45, "magnetic_order": "none", "formation_energy_with_spin_orbit_eV_per_atom": -1.269, "band_gap_with_spin_orbit_eV": 3.81, "least_direct_gap_with_spin_orbit_eV": 4.01, "dimensions_of_bonding": 2, "is_polar": false, "nearest_neighbours_Å": {"Be–I": 2.37, "Sr–I": 3.21}, "neighbours": {"Sr": "8 I (6 at 3.21 to 3.34 and 2 at 4.11 Å) and 2 Be at 3.87 Å [1 more I at 4.50 Å]", "Be": "4 I (1 at 2.37 and 3 at 2.45 Å) [BeI₄ tetrahedron, angles 103 to 114°]", "I1": "1 Be at 2.37 Å and 1 Sr at 3.21 Å", "I2": "1 Be at 2.45 Å and 3 Sr (1 at 3.30 and 2 at 4.11 Å)", "I3": "1 Be at 2.45 Å and 2 Sr at 3.34 Å"}, "lowest_mixture_of_other_formulas": [{"formula": "BeI2", "space_group": "I4_1/acd", "share_of_atoms": 0.5, "formation_energy_eV_per_atom": -0.65, "structure_is_from": "the Materials Project"}, {"formula": "SrI2", "space_group": "Pnma", "share_of_atoms": 0.5, "formation_energy_eV_per_atom": -1.944, "structure_is_from": "the Materials Project"}], "energy_above_that_mixture_meV_per_atom": 9}, "notes_on_the_results": {"notes": ["DFT reaches this structure both by itself and after a learned potential has taken the relaxation's first steps. No distortion of lower symmetry was looked for, except any that an order of spins or orbitals brings, so the crystal may be unstable against one.", "Through its 8 I, Sr shares edges with 4 Sr and 4 Be, and corners with 2 Sr. Through its 4 I, Be shares edges with 4 Sr.", "The strongest bonds, judged by their lengths, form layers, and the shortest contact between those is I–I at 4.19 Å.", "No moments survive from a start with parallel spins.", "The band gap is indirect, from Γ to the zone-boundary point k = (0.5, 0, −0.5). The least direct gap lies at the zone-boundary point k = (0.5, 0, −0.5). Here k is in the reciprocal axes of the conventional cell."]}, "run_times": {"relaxation_and_ground_state": ["The learned potential PET-MAD, first guess at the structure, which DFT may not use (12 atoms): 13 s on 4 vCPUs (AMD EPYC).", "Our DFT code, r²SCAN+rVV10 single point, 2 runs (12 atoms): 15 s (16 k-points) and 19 s (3×3×3 k-mesh, spin-polarised) on 4 vCPUs.", "Our DFT code, r²SCAN+rVV10 single point (12 atoms, 3×3×3 k-mesh, spin-polarised): 11 s on 16 vCPUs (Intel Xeon).", "Our DFT code, r²SCAN+rVV10 relaxation, 3 runs (12 atoms): from 6 s (90 k-points, 2 steps) to 15 s (3×3×3 k-mesh, 6 steps) on 16 vCPUs, summing to 29 s.", "Our DFT code, r²SCAN+rVV10 relaxation (12 atoms, 12 k-points, 5 steps): 20 s on 4 vCPUs (Intel Xeon).", "Our DFT code, r²SCAN+rVV10 single point with band energies, 2 runs (12 atoms, 3×3×3 k-mesh): 5 s (bands at 27 k-points) and 9 s (bands at 73 k-points) on 16 vCPUs (AMD EPYC).", "Our DFT code, r²SCAN+rVV10+SOC single point with band energies, 2 runs (12 atoms, 16 k-points): 8 s (bands at 14 k-points) and 10 s (with a search for the band edges over many further k-points) on 16 vCPUs (AMD EPYC).", "Together these used 24 vCPU-minutes."]}}